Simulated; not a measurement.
{"formula": "Ca4Bi2O9", "space_group": "P2_1/c", "property": "refractive index and optical absorption", "method": {"name": "r²SCAN by independent particles, moved to HSE06's gap, without excitons, local fields, phonons or spin–orbit coupling", "program": "dft", "known_error": "In our tests on 54 crystals with direct gaps over 1.2 eV, it missed the refractive index measured below the gap by 3% on average, while Abbe numbers were about a quarter too high, and absorption near the edge was often only half the measured."}, "notes": ["If p, d or f levels of Bi form a band edge, spin–orbit coupling mixes them, which can brighten a weak or forbidden transition, though not one that parity forbids, and can shrink the spread between polarisations.", "The onsets share the error of HSE06's gap. In our tests on 150 semiconductors to which it gave 1 to 4 eV, HSE06 missed the measured gap by 0.3 eV on average, and was up to about 1 eV too narrow in ionic ones.", "The remaining notes are on the crystal's structure and ground state.", "The gap in r²SCAN is typically 20 to 30% too narrow, by our tests."], "values": {"refractive_index_at_long_wavelengths": 2.08, "electronic_permittivity": 4.31, "refractive_index_at_589_nm": 2.19, "refractive_index_at_589_nm_by_polarisation": {"at 49° from c": 2.18, "along b": 2.18, "at 24° from a": 2.22}, "birefringence_at_long_wavelengths": 0.025, "birefringence_at_589_nm": 0.046, "abbe_number": null, "onset_of_direct_absorption_at_1_per_μm_eV": 2.6, "onset_above_band_gap_eV": 0.12, "onset_of_direct_absorption_at_10_per_μm_eV": 3.18, "direct_absorption_at_589_nm_per_μm": 0, "efficiency_of_an_ideal_solar_cell_0.5_μm_thick_by_direct_absorption_percent": 10.0}, "structure": {"cell": {"a": 8.156, "b": 5.914, "c": 18.816, "beta": 115}, "sites": [["Ca", "4e", 0.0617, 0.0606, 0.8251], ["Ca", "4e", 0.1614, 0.5005, 0.1686], ["Ca", "4e", 0.2386, 0.5554, 0.0077], ["Ca", "4e", 0.4057, 0.057, 0.1671], ["Bi", "2a", 0, 0, 0], ["Bi", "2b", 0.5, 0, 0], ["Bi", "4e", 0.3323, 0.5073, 0.8366], ["O", "4e", 0.0989, 0.1992, 0.556], ["O", "4e", 0.1502, 0.0676, 0.3818], ["O", "4e", 0.1519, 0.6695, 0.6023], ["O", "4e", 0.1852, 0.1852, 0.2388], ["O", "4e", 0.2025, 0.7029, 0.2782], ["O", "4e", 0.2166, 0.5561, 0.4579], ["O", "4e", 0.465, 0.0535, 0.7008], ["O", "4e", 0.4865, 0.2059, 0.9041], ["O", "4e", 0.4837, 0.2104, 0.563]], "relaxed_in": "r²SCAN", "starting_structure": "a guess, made by putting other elements into another crystal's structure, and relaxing or resizing it with learned potentials"}, "ground_state": {"method": "r²SCAN", "program": "dft", "energy_above_hull_meV_per_atom": 0, "magnetic_order": "none"}, "notes_on_the_results": {"notes": ["Every transition is moved up by 0.87 eV, which makes the least direct gap 2.52 eV, as in HSE06. The band gap in HSE06 is 2.47 eV, and without phonons nothing is absorbed between the two.", "The transition across r²SCAN's least direct gap, at Γ, is forbidden or nearly so: its Kane energy 2|p|²/m is under 0.01 eV. The first transition at that point whose mean Kane energy is 1 eV or more lies 2.04 eV higher.", "Some polarisation reaches 1 per μm at 2.57 eV, and at 2.73 eV all of them do, a spread of 0.16 eV. The first polarisation lies along a and the last nearly perpendicular to the ab plane, 83° apart.", "Up to 10 eV, the mean ε₂, smoothed by 0.1 eV, has peaks of 2.9 at 4.8 eV, 4.1 at 7.4 eV and 5.4 at 8.5 eV.", "The mean index rises by 0.1687 from 656 to 486 nm, for an Abbe number of 7.1, which doesn't count, since the crystal absorbs at or near those wavelengths.", "Sunlight (AM1.5G) offers 6.5 mA/cm² above the band gap of 2.47 eV, of which a film 500 nm thick on a mirror, with no reflection at its front, absorbs 5.0. With only the radiative loss of a perfect absorber with that gap, a film's efficiency would be 10.0%."]}, "run_times": {"this_property": ["HSE06 single point with band energies (60 atoms, 12 k-points, bands at 6 k-points): 65 s on 32 vCPUs (Intel Xeon).", "r²SCAN single point with independent-particle optics (60 atoms, 24 k-points, 12-point k-mesh for the optics, 504 bands, k·p interpolation between the k-points): 89 s on 16 vCPUs (AMD EPYC).", "r²SCAN single point with independent-particle optics (60 atoms, 24 k-points, 1 k-point for the optics, 164 empty bands): 52 s on 16 vCPUs (AMD EPYC).", "Together these used 72 vCPU-minutes."]}}